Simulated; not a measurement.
{"film": "amorphous InGaZnO₄ (cooled at 3 K/ps)", "defect": "one H in an oxygen vacancy", "method": "Plane-wave PAW DFT in VASP 6.6.1, with the potentials In_d, Ga_d_GW, Zn, O and H, at 450 eV, in a periodic amorphous cell of about 72 metal atoms, made self-consistent at the one k-point (¼, ¼, ¼). Each run begins with a rough one in PBEsol, which in a charged cell gives a BRMIX warning, as it starts from neutral atoms. Every run is a single point at a structure that r²SCAN relaxed in our DFT code, in a cell that a learned potential had quenched. A defect's structure is a minimum from a search about one site. It needn't be the lowest there, nor its charge the stable one. The cell has one defect for about 100 O, and a uniform background cancels any charge. Its O are matched to the perfect film's by the least movement, which also names any vacant site, and a distance from the defect is from the nearest of that site and its H. r²SCAN and LAK are meta-GGAs, and HSE06 is a screened hybrid. A shift is a core electron's binding energy, as XPS sees it, less its element's mean in the perfect cell. An initial-state shift has no hole, and is that of the depth of r²SCAN's 1s level, for the metals too. A shift with the hole comes from the cost in total energy of taking an electron from one atom's O 1s, In 3d, Ga 2p or Zn 2p shell and out of the cell, while the valence electrons relax, without spin, and the atoms and the other core electrons are held. That cost less the 1s level's depth is set against its mean over eight O, or two atoms of that metal, drawn at random from the perfect cell, and the difference is added to the initial-state shift. A defect's cell is aligned with the perfect one on the levels of the half of the atoms that lie furthest from the defect. The atoms described are any hydroxyl's O, the nearest metal to any H on metal and, where electrons are trapped, the nearby metal or pair of metals whose spheres gain most s electrons in r²SCAN. Beside an H, those must also match the metals that hold the electrons in our DFT code. If that leaves no O or no metal, the most changed one is added, which is that within 4 Å whose 1s level the defect moves most, up or down. In, Ga and Zn count as bonded to O within 2.65, 2.35 and 2.5 Å, and to H within 2.45, 2.2 and 2.25, and H to O within 1.3.", "film's_making": "The film is modelled by 8 cubic, periodic and stoichiometric cells of 168 atoms, with no surface and no hydrogen of their own. A learned potential cooled each from a melt, at 3 K/ps from 1,900 to 700 K, at no pressure. r²SCAN relaxed the cells to zero pressure, though a cube keeps a shear stress of about 1 GPa, and aged them: it put a vacancy (neutral, and +2) or a proton at each O, or a hydride beside each metal atom, relaxed, undid that and relaxed again, and kept any form that was over 0.04 eV lower with no O–O or metal–metal bond. A wider search can still find lower ones. A sputtered or ALD film isn't made so, and its structure may differ.", "known_errors": "An initial-state shift can have the wrong sign beside a defect: in our first 450 or so defects, r²SCAN's hole added 0.4 to 1.0 eV at a hydroxyl, and took 0.3 to 1.0 eV from a metal with trapped electrons, 0.2 ± 0.1 from a hydride's metal and 0.1 ± 0.2 from an O beside a vacancy. Beside a charged defect that was alone, with no free carriers, the shifts would be roughly 0.2 eV higher for each positive charge and lower for each negative one, which can be 100% of them, and that isn't added. The few drawn atoms leave the zero of the shifts with a hole unsure by about 0.04 eV, or 8% of a shift of 0.5 eV. In five defects' cells, a cutoff of 600 eV or four k-points moved r²SCAN's shifts by at most 0.01 eV, or 2% of their mean size. Between gases, such shifts were within about 5% of those of PySCF with all electrons, though each metal had only two or three gases. No larger cell was tried, and no second code has repeated a film.", "lab_check": "Against hydroxyls' measured O 1s shifts in eight crystalline hydroxides and oxyhydroxides, r²SCAN's were 14% (0.16 eV) off on average, mostly too small, which passes our bar of 25%. LAK's and HSE06's were 12% off. In amorphous InGaZnO₄, ZnGa₂O₄ and ZnAl₂O₄, seven separations of O 1s from a metal's line, less the same in that metal's own oxide, were 92% (0.23 eV) off in r²SCAN, which misses that bar, though the sources themselves scatter by 0.1 to 0.3 eV. The shifts of metal–metal bonds in GaSe and InSe had the right sign and were 33% too small, but are too few for a test. No shift at a vacancy or a hydride was checked.", "series": "XPS shifts: single H atoms in oxygen vacancies in amorphous InGaZnO₄ (cooled at 3 K/ps)", "cell": {"name": "cell 3, site 111", "atoms_with_no_defect": "In24 Ga24 Zn24 O96", "side_Å": 12.85, "film's_density_g/cm³": 5.88}, "charge": "+1", "hydrogen_is": "H on metal", "metals_about_the_vacant_site_in_the_perfect_film": "InGaZn2", "atoms_within_4_Å_of_the_defect_or_described_below,_by_their_numbers_in_this_cell,_xyz_in_Å": "the vacant site: -0.26 -0.31 0.23; H 167: 0.00 0.00 0.00; Ga 26: -0.22 1.27 -1.11; Zn 63: 1.06 -0.73 1.28; Zn 55: -0.55 -1.46 -1.07; O 104: 1.31 -2.20 -0.07; O 152: -0.49 -0.66 2.68; O 135: -1.68 0.12 -1.87; O 80: 0.99 2.47 -0.30; O 76: -1.84 -2.56 -0.22; O 75: 0.78 0.74 -2.68; O 106: 1.66 1.07 2.15; In 10: -1.53 -2.47 1.84; Ga 33: 2.38 1.74 0.58; O 109: -3.07 0.56 0.97; O 162: -1.57 2.52 -0.76; O 97: 3.14 0.29 -0.26; Zn 53: -0.15 1.30 2.97; Ga 35: -3.23 0.57 -0.92; O 134: -0.15 -2.32 -2.76; O 83: 2.07 -1.72 2.72; O 131: -1.31 2.75 2.22; Zn 62: 1.50 -0.99 -3.40; In 4: 3.42 -1.72 -0.62; In 12: -0.45 3.85 0.42; Zn 48: 1.79 -3.40 1.65", "about_this_form": ["The film doesn't go back once this defect is undone, so its changes include a lasting rearrangement."], "atoms": [{"line": "O 1s of atom 152", "is": "the most changed O within 4 Å", "neighbours_(and_how_many_O_each_metal_has)": "Ga at 1.97 Å (5 O), Zn at 2.01 Å (4 O), Zn at 2.09 Å (4 O), In at 2.25 Å (5 O)", "from_the_defect_Å": 2.48, "in_the_perfect_film": "Zn at 1.88 Å (4 O), Ga at 1.91 Å (5 O), In at 2.09 Å (6 O)", "moved_from_there_Å": 0.67, "initial-state_shift_in_r²SCAN_eV": 0.24, "of_which_the_change_from_the_perfect_film_eV": 0.53, "shift_with_the_hole_eV": {"r²SCAN": 0.01, "LAK": 0.02, "HSE06": 0.01}}, {"line": "Ga 2p of atom 26", "is": "the nearest metal to an H on metal", "neighbours": "O at 1.87, 1.89, 1.93 and 2.01 Å; H at 1.71 Å; nearest metal Zn at 2.75 Å", "from_the_defect_Å": 1.71, "in_the_perfect_film": "O at 1.89, 1.90, 1.91, 1.95 and 2.04 Å; nearest metal Zn at 2.73 Å", "moved_from_there_Å": 0.19, "initial-state_shift_in_r²SCAN_eV": 0.45, "of_which_the_change_from_the_perfect_film_eV": 0.22, "shift_with_the_hole_eV": {"r²SCAN": 0.18, "LAK": 0.24, "HSE06": 0.21}}], "other_atoms_within_4_Å": {"columns": "the atom (and its neighbours), its distance from the defect in Å, its initial-state shift in r²SCAN, and the change in that from the perfect film, in eV", "rows": ["Zn 63 (4 O and 1 H, was 4 O) 1.74 0.70 0.57", "Zn 55 (4 O and 1 H, was 4 O) 1.77 0.44 0.47", "O 104 (In2Zn3, was In2Zn2) 2.48 0.10 0.22", "O 135 (InGa2Zn) 2.52 0.27 0.14", "O 80 (InGa2) 2.68 0.17 -0.09", "O 76 (InGaZn) 2.79 0.04 0.30", "O 75 (InGa2Zn) 2.88 0.52 0.05", "O 106 (InGaZn2, was InGaZn) 2.92 0.62 0.34", "In 10 (5 O, was 6 O) 2.98 0.17 0.20", "Ga 33 (4 O) 3.00 -0.25 -0.06", "O 109 (InGa2, was In2Ga2) 3.03 0.10 -0.21", "O 162 (In2Ga, was In2Ga2) 3.07 -0.40 -0.14", "O 97 (In2Ga, was In2GaZn) 3.16 -0.17 -0.21", "Zn 53 (4 O) 3.17 0.86 0.67", "Ga 35 (4 O, was 5 O) 3.31 -0.18 -0.21", "O 134 (InGaZn2) 3.61 0.33 -0.05", "O 83 (InGaZn2, was InGaZn) 3.69 -0.42 0.10", "O 131 (In2GaZn) 3.77 0.74 0.38", "Zn 62 (5 O) 3.84 0.12 -0.06", "In 4 (5 O) 3.88 -0.18 -0.12", "In 12 (6 O) 3.90 -0.13 -0.22", "Zn 48 (5 O, was 4 O) 3.97 -0.15 -0.21"]}, "initial-state_shifts_in_r²SCAN_of_the_cell's_95_O": {"mean_change_from_the_perfect_film_of_the_13_within_4_Å_eV": 0.11, "greatest_eV": {"here": 1.11, "at_the_same_sites_in_the_perfect_film": 1.07}, "number_over_+0.8_eV": {"here": 3, "at_the_same_sites_in_the_perfect_film": 1}}, "rough_addition_to_the_shifts_beside_the_defect_if_it_were_alone,_with_no_background_or_free_carriers,_as_a_point_charge_in_the_film's_calculated_static_permittivity_eV": 0.2, "mean_seconds_for_one_hole_on_16_vCPUs,_with_the_last_two_starting_from_r²SCAN's_orbitals": {"the start in PBEsol": 283, "r²SCAN": 518, "LAK": 510, "HSE06": 2656}, "run_times": ["r²SCAN ground state, with core levels and field gradients, in VASP, 2 runs (168 atoms): 662 to 847 s each on 16 vCPUs (AMD EPYC, Intel Xeon).", "single points with a core hole in r²SCAN, then LAK, then HSE06, in VASP, 2 runs (168 atoms): 3,784 to 4,154 s each on 16 vCPUs (AMD EPYC).", "LAK ground state, with core levels and field gradients, in VASP (168 atoms): 670 s on 16 vCPUs (Intel Xeon).", "HSE06 ground state, with core levels and field gradients, in VASP (168 atoms): 3,734 s on 16 vCPUs (AMD EPYC)."]}